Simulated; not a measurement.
{"formula": "Ca3BN3", "space_group": "P4/mmm", "property": "band gap's change with temperature", "method": {"name": "the non-adiabatic theory of Allen, Heine and Cardona, with r²SCAN's electrons and harmonic phonons from displaced atoms in a supercell, and a learned potential's thermal expansion", "program": "VASP 6.6.1, with our DFT code for the Born charges, the electronic permittivity and the expansion's effect on the gap; UPET 0.3.1 for the learned potentials; phonopy 4.13.0 to test the phonons; and our own scripts for the force constants, the longest polar waves, Fröhlich's estimate and the expansion", "known_error": "In our tests on tetrahedral group IV, III–V and II–VI semiconductors, 12 slopes near 300 K were typically 12% off measurement, mostly too gentle, and 15 zero-point shifts 40% off (most against the values in Miglio et al., arXiv:2011.12765), mostly too large in size, but other crystals may err far more: in LiH the method missed nearly all of the gap's measured fall from 0 to 300 K."}, "notes": ["The thermal expansion is by the quasi-harmonic approximation to first order, in the learned potential PET-OMAD, on a structure that the potential relaxed and DFT didn't. Its strains are put on the cell that is given, and DFT gives their effect on the gap.", "Such potentials' expansions are typically 10 to 20% off measurement, and sometimes far more, and they often err on which axis expands more.", "The phonons were calculated in one supercell, of 112 atoms and with one wave vector for its electrons, and interpolated to a mesh of 20×20×12, with a correction for longer polar waves.", "A broadening of the levels by 20 meV leaves the polar phonons' part of the slope unsure by about 20%, and usually too steep.", "Each shift, and each change of the cell, is from the static crystal, whose atoms are at rest. A band edge's shift is positive upward in energy. The edges' wave vectors are the ground state's, and a real or warm crystal may order its valleys otherwise. Excitons, spin–orbit coupling and the phonons' anharmonicity are left out.", "Fröhlich's binding, αħω, is what the field of the polar phonons alone would give a carrier at its band edge, and is only for comparison. Its mass is the square of the mean of √m over directions and over the edge's bands, a polar phonon's energy from the edge."], "caution": "Some of these results are doubtful; see the notes after them.", "structure": {"cell": {"a": 3.547, "c": 8.108}, "sites": [["Ca", "1a", 0, 0, 0], ["Ca", "2h", 0.5, 0.5, 0.2771], ["B", "1b", 0, 0, 0.5], ["N", "1c", 0.5, 0.5, 0], ["N", "2g", 0, 0, 0.334]], "relaxed_in": "r²SCAN", "starting_structure": "a measured one from the Crystallography Open Database"}, "values": {"slope_at_300_K_meV_per_K": null, "zero_point_shift_meV": null, "shift_at_300_K_meV": null}, "ground_state": {"method": "r²SCAN", "program": "our DFT code", "energy_above_hull_meV_per_atom": 0, "band_gap_eV": 0.88, "magnetic_order": "none"}, "notes_on_the_results": {"notes": ["No value is given.", "In r²SCAN a phonon branch is imaginary or nearly so between the wave vectors that were calculated.", "Either the crystal is close to a distortion or the interpolation fails, and harmonic averages can't be trusted.", "The run's numbers follow all the same, and may be far off.", "At a fixed lattice, zero-point motion moves the valence edge (at Z) by +126 meV and the conduction edge (at Γ) by −168, and so the gap by −294.", "At 300 K these are +152, −189 and −341 meV.", "For comparison, the long-range field of polar phonons alone would bind a hole by 130 meV (α = 2.2, with ⟨√m⟩² = 1.1 electron masses), and an electron by 85 meV (α = 1.4, with ⟨√m⟩² = 0.41 electron masses).", "That is Fröhlich's αħω, with ε∞ = 4.9, ε₀ = 15.9 and a mean polar phonon of 59 meV.", "The phonons' mean energy is 49 meV.", "The atoms' root mean square displacements along one axis at 0 and 300 K are, in pm: B 5.9 and 9.0; N 6.2 and 9.8; Ca 4.8 and 8.8.", "The expansion changes the volume by +0.97% at 0 K and +1.76% at 300 K, by which temperature it has changed a by +0.43% and c by +0.89%.", "That would move the gap by −2 meV at 0 K and −3 meV at 300 K, with a slope of +0.003 meV/K.", "A second learned potential, PET-MAD, gives its own expansion, likewise of a structure that it relaxed, which moves the gap by +2 meV at 0 K and +5 meV at 300 K, with a slope of +0.013 meV/K.", "In all, the gap lies −296 meV from the static crystal's at 0 K, and −344 meV at 300 K.", "Near 300 K it changes by −0.387 meV/K: −0.391 by vibrations and +0.003 by expansion.", "With the static gap of 0.88 eV in r²SCAN, that leaves 0.54 eV at 300 K.", "None of these shifts is settled.", "Halving that mesh moves the shifts at 0 and 300 K by 30 and 18 meV, and the slope by 0.08 meV/K, so they are rough.", "Some phonons come out imaginary or next to zero from the interpolation, and the imaginary ones are left out.", "In VASP's runs for the vibrations, the gap between the wave vectors of the ground state's edges is 0.88 eV before any shift.", "The remaining notes are on the crystal's structure and ground state.", "At its size, the gap in r²SCAN is typically 20 to 40% too narrow, by our tests, and can be under half the real one."]}, "run_times": {"this_property": ["Our DFT code, r²SCAN single point, 8 runs (7 atoms): from 2 s (216 k-points) to 4 s (384 k-points) on 4 vCPUs (Intel Xeon), summing to 29 s.", "Our DFT code, r²SCAN DFPT permittivity and Born charges with their ground state (7 atoms, 216 k-points, 288-point k-mesh for the field's response in a reduced basis): 2.8 min on 4 vCPUs (Intel Xeon).", "The learned potential PET-OMAD, relaxation, and quasi-harmonic phonons in supercells (7-atom unit cell): 1.7 min on 4 vCPUs (AMD EPYC).", "Our DFT code, r²SCAN single point with band energies, 7 runs (7 atoms, 216 k-points, bands at 44 k-points): 3 to 5 s each on 4 vCPUs (Intel Xeon), summing to 31 s.", "The learned potential PET-MAD, relaxation, and quasi-harmonic phonons in supercells (7-atom unit cell): 2.5 min on 4 vCPUs (AMD EPYC)."]}}